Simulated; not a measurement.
{"formula": "RbK3Ag2As2", "space_group": "Pm", "property": "refractive index and optical absorption", "method": {"name": "r²SCAN+rVV10 by independent particles, moved to HSE06's gap, without excitons, local fields, phonons or spin–orbit coupling", "program": "dft", "known_error": "In our tests on 54 crystals with direct gaps over 1.2 eV, it missed the refractive index measured below the gap by 3% on average, while Abbe numbers were about a quarter too high, and absorption near the edge was often only half the measured."}, "notes": ["The onsets share the error of HSE06's gap. In our tests on 80 compounds of Cu or Ag, HSE06 missed the measured gap by 0.35 eV on average, and was usually too narrow.", "The remaining notes are on the crystal's structure and ground state.", "The gap in r²SCAN+rVV10 is typically 20 to 30% too narrow, by our tests."], "caution": "Some of these results are doubtful; see the notes after them.", "structure": {"cell": {"a": 6.308, "b": 5.987, "c": 6.486, "beta": 103.45}, "sites": [["Rb", "1a", 0, 0, 0], ["K", "1a", 0.3471, 0, 0.6624], ["K", "1b", 0.0704, 0.5, 0.3688], ["K", "1b", 0.7254, 0.5, 0.7066], ["Ag", "2c", 0.5382, 0.2505, 0.1858], ["As", "1a", 0.7883, 0, 0.451], ["As", "1b", 0.2848, 0.5, 0.9226]], "relaxed_in": "r²SCAN+rVV10", "starting_structure": "a calculated one from the Open Quantum Materials Database"}, "values": {"refractive_index_at_long_wavelengths": 2.57, "electronic_permittivity": 6.63, "refractive_index_at_589_nm": 3.24, "refractive_index_at_589_nm_by_polarisation": {"at 38° from a": 2.67, "at 52° from c": 3.33, "along b": 3.64}, "birefringence_at_long_wavelengths": 0.421, "birefringence_at_589_nm": 0.976, "abbe_number": null, "onset_of_direct_absorption_at_1_per_μm_eV": 2.15, "onset_above_band_gap_eV": 0.37, "onset_of_direct_absorption_at_10_per_μm_eV": 2.39, "direct_absorption_at_589_nm_per_μm": 0.45, "efficiency_of_an_ideal_solar_cell_0.5_μm_thick_by_direct_absorption_percent": 17.5}, "ground_state": {"method": "r²SCAN+rVV10", "program": "dft", "energy_above_hull_meV_per_atom": 4, "magnetic_order": "none"}, "notes_on_the_results": {"notes": ["Every transition is moved up by 0.37 eV, which makes the least direct gap 1.89 eV, as in HSE06. The band gap in HSE06 is 1.79 eV, and without phonons nothing is absorbed between the two.", "The transition across r²SCAN+rVV10's least direct gap, at Γ, is weak: its Kane energy 2|p|²/m is 0.23 eV, as a mean over polarisations. The first transition at that point whose mean Kane energy is 1 eV or more lies 0.28 eV higher.", "Some polarisation reaches 1 per μm at 2.03 eV, and at 2.28 eV all of them do, a spread of 0.25 eV. The first polarisation lies at 17° from c and the last along a, 59° apart.", "Up to 9 eV, the mean ε₂, smoothed by 0.1 eV, has peaks of 12 at 3.4 eV and 6.5 at 5.0 eV.", "Light of 589 nm lies above the direct gap, so the index there is the real part of a complex one, which we haven't tested and which can change fast with the wavelength. The mean index rises by 0.7357 from 656 to 486 nm, for an Abbe number of 3.1, which doesn't count, since the crystal absorbs at or near those wavelengths.", "Sunlight (AM1.5G) offers 20.0 mA/cm² above the band gap of 1.79 eV, of which a film 500 nm thick on a mirror, with no reflection at its front, absorbs 12.9 by direct transitions. With only the radiative loss of a perfect absorber with that gap, a film's efficiency would be 17.5%."]}, "run_times": {"this_property": ["HSE06 single point with band energies (8 atoms, 72 k-points, bands at 5 k-points): 21 s on 16 vCPUs (AMD EPYC).", "r²SCAN+rVV10 single point with independent-particle optics (8 atoms, 80 k-points, 95 bands, k·p interpolation between the k-points): 65 s on 4 vCPUs (AMD EPYC).", "r²SCAN+rVV10 single point with independent-particle optics (8 atoms, 80 k-points, 1 k-point for the optics, 16 empty bands): 50 s on 4 vCPUs (Intel Xeon).", "Together these used 13 vCPU-minutes."]}}